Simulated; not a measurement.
{"molecule": "TaOF", "what": "The cross section and rate for the ionisation of fluorooxotantalum by electrons, with its polarisability, in the gas", "formula": "FOTa", "about": "Each species is calculated as one molecule in vacuum, in its lowest form found. Molecules are chosen to fill series, and some have never been made.", "series": ["The ions of MOF, in the gas", "The ions of Ta(O)X, in the gas", "The ions of TaOₙF, in the gas", "The ions of TaOFₙ, in the gas"], "method": {"structure": "The lowest form found of the neutral, a singlet, from starts that the learned potential OrbMol-v2 proposed. It was relaxed in ωB97X-D3(BJ), in PySCF.", "cross_section": "The binary-encounter-Bethe (BEB) model of Kim and Rudd (Phys. Rev. A 50, 3954), a formula with no fitted constant, on the binding and kinetic energies of Hartree–Fock orbitals from PySCF 2.15.1. Those are in def2-TZVP. The level with the largest share (94%) of the orbital that ωB97X-D3(BJ)'s ion lacks is moved to ωB97M-V's vertical ionisation energy, as is any that lies above that, and the others keep Hartree–Fock's energies, which are often too deep. The rates depend strongly on those levels, so they're rougher than the peak. It's the total over all the ions that a collision gives, but leaves out excitation followed by autoionisation. Orbitals of like energies are listed together. Atoms beyond Ne have that basis uncontracted, and SBKJC core potentials, after Huo and Kim (Chem. Phys. Lett. 319, 576). Ionisation from those cores is left out.", "on_G₀W₀'s_levels": "The same sum, on ωB97X-D3(BJ)'s orbitals in that basis, with their binding energies from PySCF's G₀W₀ (density-fitted, by analytic continuation), and with no level moved. Each estimates a band of the photoelectron spectrum, without spin–orbit coupling, though beyond about 20 eV a real band often breaks up into satellites. Levels that DFT puts deeper than 40 eV only keep DFT's energies, and are marked so. A level's make-up is Löwdin's, in the free atoms' orbitals. Each spin has levels of its own, which only roughly stand for the ion's multiplets.", "dipole_and_polarisability": "ωB97M-V without its VV10 term, in PySCF, with all electrons in x2c-TZVPPall and diffuse functions. The polarisability is the electronic part alone, from the dipole in small static fields."}, "checks_against_measurements": ["On 1 measured peak cross section of a transition metal's compound, BEB on Hartree–Fock's levels is off by 0.30 Å² (2.0%), but that is too few to judge. BEB on G₀W₀'s levels is off by 9.7%.", "The rates, and the cross sections away from the peak, aren't checked.", "On 23 measured first photoelectron bands of transition metals' compounds (mostly closed shells), G₀W₀ is off by a mean of 0.25 eV (2.6%) and at most 0.7 eV, which passes the limit of 5% that was set beforehand. Their deeper levels aren't checked.", "On 16 measured polarisabilities (of hydrides, halides, three metallocenes and OsO4), ωB97M-V is off by a mean of 0.31 Å³ (3.6%), which passes the limit of 6% that was set beforehand, as do its trends. It had no case like this one, so this counts as unchecked."], "doubts": ["Some of these results are doubtful; see the notes after them."], "vertical_ionisation_energy_eV": {"ωB97M-V": 8.34, "PBE0-D3(BJ)": 8.26, "r²SCAN-D4": 8.21, "B2GP-PLYP-D3(BJ)": 8.13, "CCSD(T)": 8.24}, "Hartree–Fock_orbitals_[binding_eV,kinetic_eV,electrons]": [[9.2, 25.0, 2, "moved to the ionisation energy"], [13.8, 54.1, 4], [14.5, 65.5, 2], [18.1, 78.8, 4], [18.9, 81.9, 2], [33.0, 81.9, 2], [42.2, 105.4, 2], [50.8, 47.6, 2], [52.1, 46.8, 4], [90.2, 35.9, 2], [559.4, 794.6, 2], [715.6, 1013.4, 2]], "BEB_cross_section_Å²": {"10 eV": 0.399, "12 eV": 0.86, "15 eV": 1.54, "20 eV": 2.85, "30 eV": 4.77, "50 eV": 6.32, "70 eV": 6.79, "100 eV": 6.79, "200 eV": 5.71, "500 eV": 3.55, "1000 eV": 2.21}, "its_peak": {"eV": 83, "Å²": 6.85}, "BEB_rate_coefficient_for_Maxwellian_electrons_m³_per_s": {"kT = 2 eV": {"value": 4.2e-16, "with_the_methods'_highest_and_lowest_ionisation_energies": [4.2e-16, 4.9e-16]}, "kT = 3 eV": {"value": 2.4e-15, "with_the_methods'_highest_and_lowest_ionisation_energies": [2.4e-15, 2.7e-15]}, "kT = 5 eV": {"value": 1.2e-14, "with_the_methods'_highest_and_lowest_ionisation_energies": [1.2e-14, 1.3e-14]}, "kT = 10 eV": {"value": 5.2e-14, "with_the_methods'_highest_and_lowest_ionisation_energies": [5.2e-14, 5.4e-14]}}, "on_G₀W₀'s_levels": {"G₀W₀_levels_[binding_eV,kinetic_eV,electrons,make-up]": [[8.3, 23.5, 2, "54% Ta 6s, 35% Ta 5d"], [12.7, 62.7, 2, "73% O 2p"], [12.9, 54.4, 2, "74% O 2p, 23% Ta 5d"], [13.0, 64.2, 2, "74% O 2p"], [15.9, 78.3, 4, "88% F 2p"], [16.7, 82.1, 2, "84% F 2p"], [28.0, 83.7, 2, "80% O 2s"], [36.4, 107.8, 2, "89% F 2s"], [46.9, 46.6, 6, "96% Ta 5p", "DFT's"], [81.1, 36.5, 2, "98% Ta 5s", "DFT's"], [523.3, 793.9, 2, "100% O 1s", "DFT's"], [674.2, 1012.9, 2, "100% F 1s", "DFT's"]], "BEB_cross_section_Å²": {"10 eV": 0.425, "12 eV": 0.904, "15 eV": 1.79, "20 eV": 3.39, "30 eV": 5.49, "50 eV": 7.18, "70 eV": 7.69, "100 eV": 7.65, "200 eV": 6.38, "500 eV": 3.94, "1000 eV": 2.44}, "its_peak": {"eV": 82, "Å²": 7.74}, "BEB_rate_coefficient_for_Maxwellian_electrons_m³_per_s": {"kT = 2 eV": 4.7e-16, "kT = 3 eV": 2.7e-15, "kT = 5 eV": 1.4e-14, "kT = 10 eV": 6e-14}, "agreement": "Its first level, at 8.31 eV, is within 1% of ωB97M-V's vertical ionisation energy without its spin–orbit shift. Its peak is 13% above that on Hartree–Fock's levels, and its rate at kT = 3 eV is 13% above theirs."}, "in_ωB97M-V": {"dipole_moment_D": 2.96, "mean_polarisability_Å³": 9.05}, "atoms_in_ωB97X-D3(BJ)_Å": "Ta 0.000 0.000 0.000; O -0.175 -0.077 1.684; F 1.166 -1.311 -0.614", "notes_on_the_results": {"doubts": ["In ωB97M-V, TaOF is a mixture of spins (⟨S²⟩ is 0.41, against 0.00 for a pure singlet), and no energy is corrected for that."]}, "run_times": ["ωB97X-D3(BJ) relaxations of a neutral species, with its vibrations, and its single points in four functionals and with spin–orbit coupling, and its ions at that structure, its Hartree–Fock orbitals and its dipole in small fields, in PySCF (3 atoms): 629 s on 4 vCPUs (AMD EPYC).", "ωB97X-D3(BJ) single points of a neutral and its cation, with the neutral's Hartree–Fock orbitals and G0W0 levels, in PySCF (3 atoms): 21 s on 4 vCPUs (AMD EPYC)."]}